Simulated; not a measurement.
{"formula": "Si2ON2", "space_group": "Cmc2_1", "property": "a dopant's or impurity's charge states, levels and formation energy", "of": {"defect": "Cr on Si's site"}, "series": ["Guests on Si's site in Si2ON2 (Cmc2_1)", "Cr on Si's site in different crystals"], "results": {"r²SCAN": {"method": {"name": "r²SCAN supercell at one k-point, searched from several starting structures in PBEsol, corrected for its size, and set against HSE06's band edges, with the energies of the states that are stable or nearly so from a larger supercell of 160 atoms", "program": "VASP 6.6.1 for the supercells and the alignment of the band edges, and our DFT code for the host's permittivities, gap in HSE06 and competing phases, with our own scripts for the search, the relaxations and the size correction", "known_error": "As it's run here, against 45 measured levels of 3d metals on a site (19 in Si or Ge), this method was 0.21 eV off on average, or 17% of the gap (101% at worst), and mostly too high, where guessing mid-gap is 24% off. Any that it didn't find in the gap (8) count as at its edge. That missed our pass mark, since it often mistook the change from one guest to another. As it's run here, 30 levels of 3d metals were 0.19 eV from measured ones on average, or 22% of their mean depth, and mostly too high. Any that it didn't find in the gap (1) count as at its edge. The tests of the method as it's run here weren't blind: the calculation, and our rules for which values count, were refined after results on those cases had been seen, though nothing was fitted to them. With earlier builds and no larger supercell, a blind test passed our mark on 28 levels of Ti to Cu, nearly all in tetrahedral semiconductors, whose depths were 0.18 eV from measured ones on average (21% of the mean depth), though both in gaps of over 3.5 eV were 0.8 eV too high. Formation energies were checked only for 8 interstitial 3d metals in Si, and were 0.43 eV (16%) from measured ones on average, and mostly too low.", "formation_energies": "They are VASP's, all lowered by 0.04 eV, which is our DFT code's difference from it on single points at a charge of 0, each with its own elements. That is because VASP's PAW files here are lighter."}, "values": {"host_band_gap_in_HSE06_eV": 6.62, "stable_charges": [2, 1, 0, -1, -2, -3, -4], "further_charges_may_be_stable": true, "transition_levels": [{"charges": "+2/+1", "above_valence_band_eV": 0.07, "below_conduction_band_eV": 6.55}, {"charges": "+1/0", "above_valence_band_eV": 1.32, "below_conduction_band_eV": 5.3}, {"charges": "0/-1", "above_valence_band_eV": 3.73, "below_conduction_band_eV": 2.88}, {"charges": "-1/-2", "above_valence_band_eV": 5.38, "below_conduction_band_eV": 1.23}, {"charges": "-2/-3", "above_valence_band_eV": 6.33, "below_conduction_band_eV": 0.28}, {"charges": "-3/-4", "above_valence_band_eV": 6.44, "below_conduction_band_eV": 0.17}], "formation_energy_with_fermi_level_at_valence_band_top_eV": {"+2": 0.7, "+1": 0.77, "0": 2.09, "-1": 5.82, "-2": 11.2, "-3": 17.54, "-4": 23.98}, "formation_energy_with_fermi_level_in_mid_gap_eV": 2.09, "growth_for_these_energies": {"favours_the_defect": "most", "chemical_potentials_from_elements_at_0_K_eV": {"Cr": -0.72, "Si": -1.69}, "in_equilibrium_with": ["N₂ gas at 1000 K and 1 bar", "solid CrN from the Materials Project", "solid SiO₂ from the Materials Project"]}, "unpaired_electrons": {"+2": 0, "+1": 1, "0": 2, "-1": 3, "-2": 4, "-3": 3, "-4": 4}, "capture_of_a_carrier": {"charge_before": -1, "captures": "hole", "zero_phonon_line_eV": 3.73, "relaxation_energy_eV": 1.11, "mean_phonon_energy_meV": 87, "huang_rhys_factor": 12.7, "classical_barrier_to_nonradiative_capture_eV": 1.56, "emission_peak_if_radiative_eV": 2.63, "emission_width_at_300_K_eV": 0.76}}, "bader_charges": {"method": "Bader's partition of r²SCAN's density in our DFT code, on VASP's structures and spins, in units of e. They are usually much smaller than formal charges.", "by_the_cell's_charge": {"+2": {"guest": 2.02, "atom_that_it_replaces": 3.26, "nearest_neighbours": [{"element": "O", "count": 1, "mean_charge": -1.2, "in_the_perfect_crystal": -1.7}, {"element": "N", "count": 3, "mean_charge": -1.72, "in_the_perfect_crystal": -2.41}]}, "+1": {"guest": 1.96, "atom_that_it_replaces": 3.26, "nearest_neighbours": [{"element": "O", "count": 1, "mean_charge": -1.3, "in_the_perfect_crystal": -1.7}, {"element": "N", "count": 3, "mean_charge": -1.89, "in_the_perfect_crystal": -2.41}]}, "0": {"guest": 1.88, "atom_that_it_replaces": 3.26, "nearest_neighbours": [{"element": "O", "count": 1, "mean_charge": -1.38, "in_the_perfect_crystal": -1.7}, {"element": "N", "count": 3, "mean_charge": -2.06, "in_the_perfect_crystal": -2.41}]}, "−1": {"guest": 1.71, "atom_that_it_replaces": 3.26, "nearest_neighbours": [{"element": "O", "count": 1, "mean_charge": -1.52, "in_the_perfect_crystal": -1.7}, {"element": "N", "count": 3, "mean_charge": -2.2, "in_the_perfect_crystal": -2.41}]}, "−2": {"guest": 1.38, "atom_that_it_replaces": 3.26, "nearest_neighbours": [{"element": "O", "count": 1, "mean_charge": -1.58, "in_the_perfect_crystal": -1.7}, {"element": "N", "count": 3, "mean_charge": -2.31, "in_the_perfect_crystal": -2.41}]}, "−3": {"guest": 1.36, "atom_that_it_replaces": 3.26, "nearest_neighbours": [{"element": "Si", "count": 1, "mean_charge": 2.28, "in_the_perfect_crystal": 3.26}, {"element": "O", "count": 1, "mean_charge": -1.57, "in_the_perfect_crystal": -1.7}, {"element": "N", "count": 3, "mean_charge": -2.28, "in_the_perfect_crystal": -2.41}]}, "−4": {"guest": 1.18, "atom_that_it_replaces": 3.26, "nearest_neighbours": [{"element": "Si", "count": 1, "mean_charge": 1.84, "in_the_perfect_crystal": 3.26}, {"element": "O", "count": 1, "mean_charge": -1.59, "in_the_perfect_crystal": -1.7}, {"element": "N", "count": 3, "mean_charge": -2.32, "in_the_perfect_crystal": -2.41}]}}}, "second_code": {"method": "Our DFT code repeated the stable states in r²SCAN as single points on VASP's structures and spins, with its own PAW files and its own energies of the elements. It then searched each for a lower electronic state, with the spin free and the atoms held. The structures, the band edges, any change in a larger supercell and any hydrogen-like estimate are taken from the first calculation, so those aren't checked.", "levels_above_valence_band": {"(+2/+1)": {"VASP_eV": 0.07, "dft_eV": 0.08, "difference_as_percent_of_the_gap": 0.2}, "(+1/0)": {"VASP_eV": 1.32, "dft_eV": 1.31, "difference_as_percent_of_the_gap": -0.1}, "(0/−1)": {"VASP_eV": 3.73, "dft_eV": 3.7, "difference_as_percent_of_the_gap": -0.4}, "(−1/−2)": {"VASP_eV": 5.38, "dft_eV": 5.37, "difference_as_percent_of_the_gap": -0.2}, "(−2/−3)": {"VASP_eV": 6.33, "dft_eV": 6.36, "difference_as_percent_of_the_gap": 0.4}, "(−3/−4)": {"VASP_eV": 6.44, "dft_eV": 6.42, "difference_as_percent_of_the_gap": -0.4}}, "formation_energy_from_the_elements_in_mid_gap": {"VASP_eV": 3.11, "dft_eV": 3.06, "difference_as_percent": -1.4}, "search_by_charge": {"+2": "It found no state more than 0.05 eV lower.", "+1": "It found no state more than 0.05 eV lower.", "0": "It found no state more than 0.05 eV lower.", "−1": "It found no state more than 0.05 eV lower.", "−2": "It found no state more than 0.05 eV lower.", "−3": "It found no state more than 0.05 eV lower.", "−4": "It found no state more than 0.05 eV lower."}}, "g0w0": {"method": "Our DFT code ran G₀W₀ from r²SCAN, without spin–orbit coupling, on the host's own cell, with a k-mesh of 3×3×3, and on the defect's closed shells, with the supercell's 80 sites and one k-point. A closed shell's quasiparticle gives the level with the atoms held, and our own code corrects that for the cell's size, taking its charge as a point. VASP's energy of the relaxation that follows is added where an electron leaves, and subtracted where one arrives. A level that takes several electrons at once is the mean of its steps. These levels weren't converged in the cell's size or checked against measurements, and a d or f level can depend strongly on the functional from which G₀W₀ starts.", "host's_gap_eV": 7.62, "levels": {"(+2/+1)": {"r²SCAN's_level_as_percent_of_HSE06's_gap": 1, "G₀W₀'s_level_above_its_valence_band_eV": 0.38, "as_percent_of_its_gap": 5, "steps": [{"from_charge": 2, "to_charge": 1, "G₀W₀'s_level_with_the_atoms_held_eV": 1.03, "r²SCAN's_relaxation_energy_eV": 0.69, "change_in_a_larger_supercell_eV": 0.04}]}}}}, "HSE06": {"method": {"name": "HSE06 supercell at one k-point, with the atoms relaxed from where r²SCAN left them after a search in PBEsol, and also from where the other hybrid did, and corrected for its size, with r²SCAN's changes of energy in a larger supercell of 160 atoms", "program": "Our DFT code, after the semilocal runs in VASP 6.6.1, with our own scripts for the search, the relaxations and the size correction", "known_error": "As it's run here, against 45 measured levels of 3d metals on a site (19 in Si or Ge), this method was 0.18 eV off on average, or 16% of the gap (101% at worst), where guessing mid-gap is 24% off. Any that it didn't find in the gap (7) count as at its edge. That missed our pass mark, since it often mistook the change from one guest to another. As it's run here, 30 levels of 3d metals were 0.18 eV from measured ones on average, or 21% of their mean depth. Any that it didn't find in the gap (5) count as at its edge. The tests of the method as it's run here weren't blind: the calculation, and our rules for which values count, were refined after results on those cases had been seen, though nothing was fitted to them."}, "values": {"host_band_gap_eV": 6.6, "stable_charges": [1, 0, -1, -2, -4], "further_charges_may_be_stable": true, "transition_levels": [{"charges": "+1/0", "above_valence_band_eV": 0.77, "below_conduction_band_eV": 5.82}, {"charges": "0/-1", "above_valence_band_eV": 3.29, "below_conduction_band_eV": 3.3}, {"charges": "-1/-2", "above_valence_band_eV": 5.08, "below_conduction_band_eV": 1.52}, {"charges": "-2/-4", "above_valence_band_eV": 6.38, "below_conduction_band_eV": 0.21}], "capture_of_a_carrier": {"charge_before": 0, "captures": "electron", "zero_phonon_line_eV": 3.3, "relaxation_energy_eV": 1.21, "mean_phonon_energy_meV": 106, "huang_rhys_factor": 11.4, "classical_barrier_to_nonradiative_capture_eV": 0.91, "emission_peak_if_radiative_eV": 2.1, "emission_width_at_300_K_eV": 0.86}}}, "DD-RSH-CAM": {"method": {"name": "DD-RSH-CAM supercell at one k-point, with the atoms relaxed from where r²SCAN left them after a search in PBEsol, and corrected for its size, with r²SCAN's changes of energy in a larger supercell of 160 atoms", "program": "Our DFT code, after the semilocal runs in VASP 6.6.1, with our own scripts for the search, the relaxations and the size correction", "known_error": "As it's run here, against 42 measured levels of 3d metals on a site (19 in Si or Ge), this method was 0.23 eV off on average, or 19% of the gap (89% at worst), where guessing mid-gap is 24% off. Any that it didn't find in the gap (7) count as at its edge. That missed our pass mark, since it often mistook the change from one guest to another. It gave no value for 3 more. As it's run here, 27 levels of 3d metals were 0.44 eV from measured ones on average, or 51% of their mean depth. We count that as a miss. Any that it didn't find in the gap (7) count as at its edge. It gave no value for 3 more, which may be the harder ones. The tests of the method as it's run here weren't blind: the calculation, and our rules for which values count, were refined after results on those cases had been seen, though nothing was fitted to them."}, "values": {"host_band_gap_eV": 8.13, "stable_charges": [2, 1, 0, -1, -2, -4], "further_charges_may_be_stable": true, "transition_levels": [{"charges": "+2/+1", "above_valence_band_eV": 0.19, "below_conduction_band_eV": 7.93}, {"charges": "+1/0", "above_valence_band_eV": 1.04, "below_conduction_band_eV": 7.09}, {"charges": "0/-1", "above_valence_band_eV": 3.5, "below_conduction_band_eV": 4.63}, {"charges": "-1/-2", "above_valence_band_eV": 5.94, "below_conduction_band_eV": 2.18}, {"charges": "-2/-4", "above_valence_band_eV": 7.66, "below_conduction_band_eV": 0.47}], "capture_of_a_carrier": {"charge_before": 0, "captures": "electron", "zero_phonon_line_eV": 4.63, "relaxation_energy_eV": 1.36, "mean_phonon_energy_meV": 112, "huang_rhys_factor": 12.1, "classical_barrier_to_nonradiative_capture_eV": 1.97, "emission_peak_if_radiative_eV": 3.27, "emission_width_at_300_K_eV": 0.93}}}}, "agreement": "The functionals r²SCAN, HSE06 and DD-RSH-CAM agree that this defect can turn positive (a donor level) or negative (an acceptor level), but not on its charges: in r²SCAN it is stable at a charge of +2, +1, 0, −1, −2, −3 and −4; in HSE06 at +1, 0, −1, −2 and −4; in DD-RSH-CAM at +2, +1, 0, −1, −2 and −4. A level counts here however deep it is, and needn't dope the crystal. Further charges may be stable in each. Of the levels that can be compared, (0/−1) differs most: r²SCAN, HSE06 and DD-RSH-CAM put it 56%, 50% and 43% of the way up their gaps, and differ by 13% of the gap. These results aren't independent: the hybrids start from r²SCAN's structures and spins, or from each other's, and try no other charge, and r²SCAN takes HSE06's band edges.", "formation_energy_from_the_elements_in_mid_gap": {"about": "The guest comes from its element at 0 K, and any atom that it replaces returns to its own, so no compound limits their chemical potentials. The Fermi level is in the middle of HSE06's gap, and each method has its own lowest charge there. The elements have r²SCAN's structures and magnetic orders in each method, but for weak moments and moves worth under 0.05 eV, and any change that r²SCAN found in a larger supercell is added in each. Unless it's noted otherwise, the r²SCAN and rev-vdW-DF2 values are VASP's, shifted by our DFT code's difference from it on single points in r²SCAN. The HSE06 value comes from the same code and supercells as its levels, with no dispersion forces. The rev-vdW-DF2 value comes from single points in VASP on r²SCAN's structures and spins, at each charge within 0.5 eV of the lowest in r²SCAN. HSE06's and rev-vdW-DF2's formation energies haven't been checked against measurements. The charge in mid-gap is 0 in r²SCAN, −1 in HSE06, 0 in rev-vdW-DF2. HSE06's value rests on elemental Cr, and a hybrid is poorly suited to a magnetic metal.", "r²SCAN": {"program": "VASP, shifted towards our DFT code", "charge": 0, "energy_eV": 3.06}, "HSE06": {"program": "our DFT code", "charge": -1, "energy_eV": 3.24, "by_charge_with_fermi_level_at_valence_band_top_eV": {"+1": 2.48, "0": 3.25, "−1": 6.54, "−2": 11.62, "−4": 24.38}}, "rev-vdW-DF2": {"program": "VASP, shifted towards our DFT code", "charge": 0, "energy_eV": 3.1}, "agreement": {"on_the_sign": "they agree", "spread_eV": 0.18, "spread_as_percent_of_the_mean_size": 6}}, "explaining_quantities": {"about": "These are for the first supercell, and the charges that came out stable, except those whose energy is only an estimate. Each functional relaxes from the last one's structure, and stops once it's predicted to gain under 8 meV more (16 in r²SCAN, after its first step), so distances may be a few hundredths of an Å off its own minimum, or still the last one's. One k-point can split bonds that should be equal, by as much as 6% for a soft centre in a narrow gap, and so a splitting of that size doesn't show a real distortion. A guest's move off its site may be false too. Orbitals are Kohn–Sham ones at the supercell's one k-point, which misses the band edges, and count from that functional's own valence-band top with no correction for the cell's charge, so they aren't transition levels. The nearest atoms needn't all be bonded.", "host_band_edges_on_r²SCAN's_structure_with_the_mean_potentials_aligned": {"r²SCAN": {"valence_band_top_eV": 0.0, "conduction_band_bottom_eV": 5.63}, "HSE06": {"valence_band_top_eV": -0.72, "conduction_band_bottom_eV": 5.9}}, "host_static_permittivity_in_r²SCAN_principal_values": [5.4, 6.1, 6.5], "r²SCAN": {"moments_and_shares": "within VASP's atomic spheres", "nearest_atoms_of_the_replaced_atom_Å": {"O": [1.62], "N": [1.72, 1.72, 1.73]}, "by_charge": {"+2": {"no_atom_moved_in_this_functional": true, "nearest_atoms_Å": {"O": [1.68], "N": [1.71, 1.73, 1.73]}, "guest_off_its_site_Å": 0.03, "largest_move_of_a_host_atom_Å": 0.11, "the_cell's_moment_μB": 0, "highest_filled_orbital": {"eV": -0.21, "percent_on_the_guest": 0}, "lowest_empty_orbital": {"eV": 0.39, "percent_on_the_guest": 70}}, "+1": {"nearest_atoms_Å": {"O": [1.71], "N": [1.76, 1.78, 1.78]}, "guest_off_its_site_Å": 0.04, "largest_move_of_a_host_atom_Å": 0.14, "the_cell's_moment_μB": 1, "moment_on_the_guest_μB": 1.03, "highest_filled_orbital": {"eV": 0.08, "percent_on_the_guest": 58}, "lowest_empty_orbital": {"eV": 0.95, "percent_on_the_guest": 67}}, "0": {"nearest_atoms_Å": {"O": [1.74], "N": [1.83, 1.84, 1.85]}, "guest_off_its_site_Å": 0.1, "largest_move_of_a_host_atom_Å": 0.25, "the_cell's_moment_μB": 2, "moment_on_the_guest_μB": 1.77, "highest_filled_orbital": {"eV": 0.89, "percent_on_the_guest": 63}, "lowest_empty_orbital": {"eV": 3.06, "percent_on_the_guest": 73}}, "-1": {"nearest_atoms_Å": {"O": [1.85], "N": [1.92, 1.92, 1.92]}, "guest_off_its_site_Å": 0.21, "largest_move_of_a_host_atom_Å": 0.51, "the_cell's_moment_μB": 3, "moment_on_the_guest_μB": 2.54, "highest_filled_orbital": {"eV": 2.53, "percent_on_the_guest": 73}, "lowest_empty_orbital": {"eV": 3.85, "percent_on_the_guest": 80}}, "-2": {"nearest_atoms_Å": {"O": [1.91], "N": [1.97, 2.0, 2.09]}, "guest_off_its_site_Å": 0.33, "largest_move_of_a_host_atom_Å": 0.71, "the_cell's_moment_μB": 4, "moment_on_the_guest_μB": 3.19, "highest_filled_orbital": {"eV": 3.96, "percent_on_the_guest": 82}, "lowest_empty_orbital": {"eV": 5.12, "percent_on_the_guest": 80}}, "-3": {"nearest_atoms_Å": {"N": [1.98, 2.0, 2.06], "O": [2.02], "Si": [2.37]}, "guest_off_its_site_Å": 0.5, "largest_move_of_a_host_atom_Å": 1.43, "the_cell's_moment_μB": 3, "moment_on_the_guest_μB": 2.74, "highest_filled_orbital": {"eV": 2.91, "percent_on_the_guest": 70}, "lowest_empty_orbital": {"eV": 4.01, "percent_on_the_guest": 74}}, "-4": {"nearest_atoms_Å": {"O": [2.02], "N": [2.06, 2.07, 2.14], "Si": [2.33]}, "guest_off_its_site_Å": 0.61, "largest_move_of_a_host_atom_Å": 1.76, "the_cell's_moment_μB": 4, "moment_on_the_guest_μB": 3.08, "highest_filled_orbital": {"eV": 3.7, "percent_on_the_guest": 78}, "lowest_empty_orbital": {"eV": 5.95, "percent_on_the_guest": 44}}}}, "HSE06": {"moments_and_shares": "Hirshfeld's and Voronoi's, in our DFT code", "nearest_atoms_of_the_replaced_atom_Å": {"O": [1.62], "N": [1.72, 1.72, 1.73]}, "by_charge": {"+1": {"nearest_atoms_Å": {"O": [1.69], "N": [1.74, 1.76, 1.76]}, "guest_off_its_site_Å": 0.04, "largest_move_of_a_host_atom_Å": 0.12, "the_cell's_moment_μB": 1, "moment_on_the_guest_μB": 1.04, "highest_filled_orbital": {"eV": -0.2, "percent_on_the_guest": 1}, "lowest_empty_orbital": {"eV": 2.01, "percent_on_the_guest": 55}}, "0": {"nearest_atoms_Å": {"O": [1.72], "N": [1.81, 1.82, 1.83]}, "guest_off_its_site_Å": 0.11, "largest_move_of_a_host_atom_Å": 0.24, "the_cell's_moment_μB": 2, "moment_on_the_guest_μB": 1.81, "highest_filled_orbital": {"eV": 0.39, "percent_on_the_guest": 31}, "lowest_empty_orbital": {"eV": 4.26, "percent_on_the_guest": 59}}, "-1": {"nearest_atoms_Å": {"O": [1.83], "N": [1.9, 1.9, 1.92]}, "guest_off_its_site_Å": 0.21, "largest_move_of_a_host_atom_Å": 0.5, "the_cell's_moment_μB": 3, "moment_on_the_guest_μB": 2.66, "highest_filled_orbital": {"eV": 1.94, "percent_on_the_guest": 53}, "lowest_empty_orbital": {"eV": 5.09, "percent_on_the_guest": 66}}, "-2": {"nearest_atoms_Å": {"O": [1.9], "N": [1.96, 2.02, 2.08]}, "guest_off_its_site_Å": 0.32, "largest_move_of_a_host_atom_Å": 0.69, "the_cell's_moment_μB": 4, "moment_on_the_guest_μB": 3.49, "highest_filled_orbital": {"eV": 3.6, "percent_on_the_guest": 68}, "lowest_empty_orbital": {"eV": 6.58, "percent_on_the_guest": 56}}, "-4": {"nearest_atoms_Å": {"O": [2.02], "N": [2.06, 2.07, 2.15], "Si": [2.36]}, "guest_off_its_site_Å": 0.6, "largest_move_of_a_host_atom_Å": 1.76, "the_cell's_moment_μB": 4, "moment_on_the_guest_μB": 3.5, "highest_filled_orbital": {"eV": 3.61, "percent_on_the_guest": 60}, "lowest_empty_orbital": {"eV": 6.99, "percent_on_the_guest": 16}}}}, "DD-RSH-CAM": {"moments_and_shares": "Hirshfeld's and Voronoi's, in our DFT code", "nearest_atoms_of_the_replaced_atom_Å": {"O": [1.61], "N": [1.72, 1.72, 1.73]}, "by_charge": {"+2": {"nearest_atoms_Å": {"O": [1.69], "N": [1.8, 1.83, 1.86]}, "guest_off_its_site_Å": 0.13, "largest_move_of_a_host_atom_Å": 0.23, "the_cell's_moment_μB": 0, "moment_on_the_guest_μB": 2.16, "highest_filled_orbital": {"eV": -0.24, "percent_on_the_guest": 0}, "lowest_empty_orbital": {"eV": 2.76, "percent_on_the_guest": 6}}, "+1": {"nearest_atoms_Å": {"O": [1.7], "N": [1.77, 1.79, 1.87]}, "guest_off_its_site_Å": 0.11, "largest_move_of_a_host_atom_Å": 0.19, "the_cell's_moment_μB": 1, "moment_on_the_guest_μB": 1.9, "highest_filled_orbital": {"eV": -0.2, "percent_on_the_guest": 1}, "lowest_empty_orbital": {"eV": 3.12, "percent_on_the_guest": 9}}, "0": {"nearest_atoms_Å": {"O": [1.71], "N": [1.81, 1.82, 1.83]}, "guest_off_its_site_Å": 0.09, "largest_move_of_a_host_atom_Å": 0.22, "the_cell's_moment_μB": 2, "moment_on_the_guest_μB": 1.9, "highest_filled_orbital": {"eV": -0.05, "percent_on_the_guest": 5}, "lowest_empty_orbital": {"eV": 6.09, "percent_on_the_guest": 58}}, "-1": {"nearest_atoms_Å": {"O": [1.83], "N": [1.91, 1.91, 1.92]}, "guest_off_its_site_Å": 0.2, "largest_move_of_a_host_atom_Å": 0.5, "the_cell's_moment_μB": 3, "moment_on_the_guest_μB": 2.73, "highest_filled_orbital": {"eV": 0.91, "percent_on_the_guest": 29}, "lowest_empty_orbital": {"eV": 7.33, "percent_on_the_guest": 65}}, "-2": {"nearest_atoms_Å": {"O": [1.9], "N": [1.98, 2.06, 2.07]}, "guest_off_its_site_Å": 0.31, "largest_move_of_a_host_atom_Å": 0.69, "the_cell's_moment_μB": 4, "moment_on_the_guest_μB": 3.6, "highest_filled_orbital": {"eV": 2.93, "percent_on_the_guest": 61}, "lowest_empty_orbital": {"eV": 8.61, "percent_on_the_guest": 14}}, "-4": {"nearest_atoms_Å": {"O": [2.02], "N": [2.08, 2.09, 2.16], "Si": [2.41]}, "guest_off_its_site_Å": 0.6, "largest_move_of_a_host_atom_Å": 1.77, "the_cell's_moment_μB": 4, "moment_on_the_guest_μB": 3.63, "highest_filled_orbital": {"eV": 3.31, "percent_on_the_guest": 44}, "lowest_empty_orbital": {"eV": 8.64, "percent_on_the_guest": 6}}}}}, "structure": {"host": {"relaxed_in": "r²SCAN", "relaxed_by": "our DFT code", "cell": {"a": 8.885, "b": 5.501, "c": 4.856}, "sites": [["Si", "8b", 0.1768, 0.1507, 0], ["O", "4a", 0, 0.2111, 0.0515], ["N", "8b", 0.2182, 0.1241, 0.6551]], "starting_structure": "a measured one from the Crystallography Open Database"}, "defect_in_r²SCAN": {"supercell_vectors_Å": [[8.885, -5.501, 0.0], [-8.885, -5.501, 0.0], [0.0, -5.501, -9.712]], "the_16_nearest_atoms_from_the_guest_by_charge_Å": {"+2": [["O", -1.64, 0.28, 0.23], ["N", 0.41, -0.17, -1.65], ["N", 0.41, -1.49, 0.78], ["N", 0.91, 1.25, 0.8], ["Si", -0.06, -1.73, -2.45], ["Si", -0.03, -1.65, 2.5], ["Si", 1.33, 1.15, -2.45], ["Si", 1.3, 1.1, 2.52], ["Si", 1.27, 2.81, -0.01], ["Si", 1.32, -2.81, -0.01], ["N", 0.89, 2.6, -1.66], ["N", 0.34, -0.13, 3.21], ["Si", -3.29, -0.01, 0.0], ["O", -1.62, -1.93, -2.12], ["N", 0.88, -2.91, -1.66], ["O", -1.6, -1.98, 2.59]], "+1": [["O", -1.65, 0.39, 0.21], ["N", 0.4, -0.2, -1.71], ["N", 1.02, 1.24, 0.78], ["N", 0.42, -1.56, 0.76], ["Si", 0.0, -1.7, 2.45], ["Si", 1.34, 1.09, -2.46], ["Si", 1.34, 1.06, 2.48], ["Si", -0.01, -1.75, -2.45], ["Si", 1.35, 2.76, -0.02], ["Si", 1.35, -2.82, -0.02], ["N", 0.94, 2.56, -1.68], ["N", 0.38, -0.18, 3.18], ["Si", -3.23, -0.04, -0.01], ["O", -1.58, -2.0, -2.17], ["N", 0.93, -2.95, -1.68], ["O", -1.57, -2.02, 2.63]], "0": [["O", -1.66, 0.43, 0.29], ["N", 1.13, 1.21, 0.78], ["N", 0.48, -0.24, -1.76], ["N", 0.41, -1.63, 0.76], ["Si", 0.06, -1.73, 2.43], ["Si", 1.39, 1.02, -2.45], ["Si", 1.41, 1.02, 2.45], ["Si", 0.07, -1.75, -2.45], ["Si", 1.41, 2.71, -0.01], ["Si", 1.35, -2.83, -0.02], ["Si", -3.18, -0.05, 0.0], ["N", 0.99, 2.52, -1.68], ["N", 0.46, -0.22, 3.17], ["O", -1.51, -2.04, -2.19], ["N", 0.97, -2.99, -1.69], ["O", -1.51, -2.03, 2.7]], "-1": [["O", -1.63, 0.53, 0.68], ["N", 1.24, 1.2, 0.83], ["N", 0.43, -1.68, 0.81], ["N", 0.71, -0.27, -1.77], ["Si", 0.24, -1.73, -2.42], ["Si", 0.16, -1.71, 2.47], ["Si", 1.55, 1.02, -2.41], ["Si", -3.06, 0.04, 0.16], ["Si", 1.52, 2.67, 0.05], ["Si", 1.53, 1.02, 2.47], ["Si", 1.44, -2.8, 0.04], ["N", 1.12, 2.52, -1.63], ["O", -1.34, -1.99, -2.12], ["N", 0.6, -0.22, 3.23], ["N", 1.11, -3.01, -1.64], ["N", -3.29, -0.14, -1.55]], "-2": [["O", -1.56, 0.65, 0.89], ["N", 0.82, -0.24, -1.77], ["N", 0.45, -1.76, 0.84], ["N", 1.46, 1.24, 0.85], ["Si", -2.9, 0.09, 0.23], ["Si", 0.37, -1.7, -2.38], ["Si", 0.26, -1.69, 2.48], ["Si", 1.66, 1.04, -2.37], ["Si", 1.66, 1.05, 2.47], ["Si", 1.66, 2.69, 0.09], ["Si", 1.52, -2.79, 0.09], ["O", -1.23, -2.03, -2.18], ["N", 1.26, 2.55, -1.61], ["N", 0.74, -0.21, 3.25], ["N", -3.14, -0.1, -1.5], ["N", 1.23, -2.99, -1.61]], "-3": [["N", 0.77, -1.68, 0.71], ["N", 0.78, -0.16, -1.84], ["O", -1.33, -0.13, 1.51], ["N", 1.46, 1.26, 0.73], ["Si", -2.37, -0.05, -0.02], ["Si", 0.48, -1.69, 2.36], ["Si", 0.47, -1.66, -2.5], ["Si", 1.82, 1.07, 2.34], ["Si", 1.74, 1.04, -2.48], ["Si", 1.79, 2.69, -0.05], ["Si", 1.75, -2.78, -0.06], ["N", 0.98, -0.21, 3.15], ["O", -1.1, -2.1, -2.37], ["N", 1.42, 2.57, -1.74], ["N", -3.01, -1.58, 0.64], ["N", -3.06, -0.2, -1.77]], "-4": [["O", -0.91, -0.45, 1.74], ["N", 0.82, -0.16, -1.88], ["N", 1.0, -1.68, 0.7], ["N", 1.61, 1.22, 0.72], ["Si", -2.32, -0.04, -0.21], ["Si", 0.42, -1.6, 2.28], ["Si", 0.56, -1.67, -2.51], ["Si", 1.94, 1.02, 2.32], ["Si", 1.81, 1.01, -2.5], ["Si", 1.91, 2.64, -0.06], ["N", -2.87, -1.58, 0.6], ["Si", 1.88, -2.8, -0.07], ["O", -1.02, -2.13, -2.42], ["N", 1.15, -0.24, 3.18], ["N", 1.54, 2.56, -1.76], ["Si", -2.24, -1.56, 2.23]]}}}, "notes": {"on all the methods": ["Charges from +2 to −4 were calculated, in a supercell of 80 atoms whose images lie 10.4 Å apart. There, at one mean-value k-point, away from Γ, VASP relaxed 123 defect structures with PBEsol, and then, with r²SCAN, the best at each charge that the defect held. A relaxation stops, often at its first step in the second functional, once it is predicted to gain under 4 meV more in the first or 8 meV in the second (16 after its first step), and that gain is counted. One that runs out of steps may have up to 50 meV left. The size correction (after Kumagai and Oba) uses a static permittivity of 5.4 to 6.5 by axis. Of the structures in PBEsol, 60 began from random distortions, at charges of +2, +1, 0, −1, −2, −3 and −4. Where PBEsol left other forms near the best there, the lowest few were relaxed in r²SCAN too. Last, six in PBEsol began from the best structure of a nearby charge. That stage found no clearly lower state that is counted.", "Only the nearest neighbours are listed, so longer bonds may be left out.", "Every value leaves out spin–orbit coupling, which in r²SCAN hardly changes the host's gap.", "The host was relaxed with its symmetry kept. On a coarser k-mesh that both codes took, VASP's gap with the supercell's PAW files differs from our DFT code's in HSE06 by +0.005 eV (+0.1%), and in DD-RSH-CAM by +0.015 eV (+0.2%).", "DD-RSH-CAM's share of exact exchange comes from the electronic permittivity in r²SCAN, and wasn't made self-consistent. Fitted to the screening in the random-phase approximation on r²SCAN's bands, its inverse range is 1.41 Å⁻¹.", "The search can still miss a lower structure. In 91 settled defects of a random sample, twelve further random starting structures at each charge that they held lowered the least energy at some Fermi level by over 0.1 eV in 11, in r²SCAN's first supercell. The median of those falls was 0.4 eV (17% of the gap), and the largest 1.9 eV. Counting unstable charges too, 27 of 424 states fell by over 0.1 eV. This record's values include no such further random structures.", "To scale any error here, 0.1 eV is 1.5% of this crystal's gap in HSE06. The tests and other runs of ours that the methods' notes cite mostly used earlier builds of the programs."], "on r²SCAN": ["Aligned by the mean electrostatic potential, HSE06's valence-band top lies 0.72 eV below r²SCAN's, and its conduction-band bottom 0.27 eV above r²SCAN's, whose gap is 5.63 eV with the supercell's settings. Unless it is said below, a deep level stays put while those edges move, so its depth changes by that edge's shift.", "With r²SCAN, VASP also relaxed the states that are stable or nearly so in a larger supercell, of 160 atoms whose images lie 13.2 Å apart, and corrected them likewise. That changed their energies by −0.06 eV at +2, −0.03 eV at +1, −0.02 eV at 0, −0.04 eV at −1, −0.12 eV at −2, −0.01 eV at −3 and −0.08 eV at −4. The results include those changes, while the structures and the relaxation that follows a capture are the first cell's. Any other charge takes the change of the nearest one that was repeated. Counting from the valence-band top, the first cell alone gave (+2/+1) at 0.03 eV; (+1/0) at 1.31 eV; (0/−1) at 3.75 eV; (−1/−2) at 5.46 eV; (−2/−3) at 6.23 eV; (−3/−4) at 6.51 eV. A still larger cell might move (−2/−3) by up to as much again, either way.", "At a charge of +2, it has 1 O at 1.68 Å and 3 N at 1.72 Å, where Si had 1 O at 1.62 Å and 3 N at 1.72 Å. At a charge of +1, with one unpaired electron and 85% of the atoms' spin on one Cr, it has 1 O at 1.71 Å and 3 N at 1.78 Å, where Si had 1 O at 1.62 Å and 3 N at 1.72 Å. At a charge of 0, with two unpaired electrons and 95% of the atoms' spin on one Cr, it has 1 O at 1.74 Å and 3 N at 1.84 Å, where Si had 1 O at 1.62 Å and 3 N at 1.72 Å. At a charge of −1, with three unpaired electrons and 95% of the atoms' spin on one Cr, it has 1 O at 1.85 Å and 3 N at 1.92 Å, where Si had 1 O at 1.62 Å and 3 N at 1.72 Å. At a charge of −2, with four unpaired electrons and 96% of the atoms' spin on one Cr, it has 1 O at 1.91 Å and 3 N at 1.97 to 2.09 Å, where Si had 1 O at 1.62 Å and 3 N at 1.72 Å, and lies 0.3 Å off the site, and one O atom has moved 0.7 Å away from the defect's site.", "At a charge of −1 the defect can capture a hole from the valence-band top, which frees 3.73 eV. The atoms then move, by 2.7 amu^½ Å in mass-weighted distance, and give 1.11 eV to phonons, so the emission peaks at 2.63 eV. Of that relaxation, 0.28 eV is the correction for the cell's size, mostly for the ions' polarisation beyond it. The motion and its forces are only those within the cell. By the forces that set off that motion, the phonons' mean energy is 87 meV, and so the Huang–Rhys factor is 13. That makes the band 0.73 eV wide at half its height in the cold, and 0.76 eV at 300 K. The two states' parabolas cross 1.6 eV up, which is the classical barrier to capture without light. Any error in HSE06's gap passes into these energies. Stiff modes rule the phonons' mean energy, so the Huang–Rhys factor is a lower bound. This isn't the light of a transition within Cr's own d or f shells, which wasn't calculated. The hole is taken from its band's edge, though by this method it first traps itself in this crystal, by 0.26 eV, which would lower the zero-phonon line by as much. In our tests of an earlier version of this method in GaN, emission peaks were 0.15 to 0.9 eV too low, or 4 to 26% of its gap.", "Where Cr has a partly filled d or f shell, its levels are less sure, since r²SCAN misplaces such a shell. That near the valence-band top, and at so high a charge, (+2/+1) may not lie in the gap at all, given the error of the correction for the cell's size. That near the conduction-band bottom, and at so high a charge, (−2/−3) and (−3/−4) may not lie in the gap at all, given the error of the correction for the cell's size. The search stops at a charge of −4, though the defect may have room for more electrons. So a level may be missing, and the formation energy too high where the Fermi level is high.", "N₂ and O₂ are taken as no richer than at 1000 K and 1 bar, and all else is at 0 K. With the Fermi level less than 1.01 eV below the conduction-band bottom its energy is below zero, so it would form until it had pushed the Fermi level back.", "The size correction reaches 4.6 eV in the first supercell, so the energy at a charge of −3 and −4 is less sure. The level (+2/+1) lies inside r²SCAN's own valence band, and would leave the gap if it moved with that edge to HSE06's. The level (−3/−4) lies inside r²SCAN's own conduction band, and would leave the gap if it moved with that edge to HSE06's. By this method, the last hole at a charge of +2 is bound hardly more deeply, if at all, than one that traps itself in the perfect crystal, which gains 0.26 eV with its self-interaction avoided. So it may belong or pass to the host, and that charge may not be stable. By this method, the last electron at a charge of −3 and −4 is bound hardly more deeply, if at all, than one that traps itself in the perfect crystal, which gains perhaps 0.17 eV with its self-interaction avoided. So it may belong or pass to the host, and those charges may not be stable. The charge −3 is stable by only 0.05 eV, which is within this method's error, so it may not be stable at all. Its structure at a charge of −3 and −4 isn't described here, and may differ by bonds that are broken or made. HSE06 often makes so wide a gap too narrow, by a few tenths of an eV or, in the widest, by over 2 eV, so levels may lie further from one edge or both than is given, and one just inside the true gap may be missed. The edges' error also passes into the formation energies of charged states, and of those with a shallow or localised carrier.", "The chemical potentials rest on energies at 0 K in r²SCAN, by our DFT code, of the elements, the host and any competing phases, each relaxed within its symmetry and searched for lower magnetic states in small cells. Those phases were picked from lists of known and predicted crystals by earlier calculations and learned potentials' estimates, so one may have been missed. Unmeasured cells that seem to be only the host with a little of the guest weren't counted."], "on HSE06": ["Our DFT code then relaxed the perfect cell and nine of the defect's structures in HSE06, on the same lattice. The perfect cell's atoms hardly moved. The valence-band top and the gap of 6.60 eV are HSE06's by our DFT code for the crystal's own cell, whose atoms were relaxed likewise, but on a k-mesh and with its symmetry kept. That narrowed the gap by 0.02 eV.", "At each structure's end our DFT code searched for a lower electronic state, with the net spin free. The atoms were held in that search, so it can miss a state that is lower only once they have moved. For the states that count it found none more than 0.03 eV lower.", "At a charge of +2 the defect was also relaxed from the structure and spin that it has in DD-RSH-CAM, which gave no clearly lower state that it holds tightly.", "With r²SCAN, VASP also relaxed the states that are stable or nearly so in a larger supercell, of 160 atoms whose images lie 13.2 Å apart, and corrected them likewise. That changed their energies by −0.06 eV at +2, −0.03 eV at +1, −0.02 eV at 0, −0.04 eV at −1, −0.12 eV at −2, −0.01 eV at −3 and −0.08 eV at −4. HSE06 wasn't run in that cell, and its energies at those charges are given the same changes. A still larger cell might move a level by up to as much again, either way. Any other charge takes the change of the nearest one that was repeated.", "As the Fermi level rises through the gap, the defect's charge goes from +1 to 0, then −1, then −2, then −4. (+1/0) lies 0.77 eV above the valence-band top and 5.82 eV below the conduction-band bottom. (0/−1) lies 3.29 eV above the valence-band top and 3.30 eV below the conduction-band bottom. (−1/−2) lies 5.08 eV above the valence-band top and 1.52 eV below the conduction-band bottom. (−2/−4) lies 6.38 eV above the valence-band top and 0.21 eV below the conduction-band bottom. It takes more than one electron at once (negative U), and there the charge −3 lies 0.15 eV higher.", "Counting from the valence-band top, the study from r²SCAN's energies, in HSE06's gap of 6.62 eV on r²SCAN's structure, has (+2/+1) at 0.07 eV; (+1/0) at 1.32 eV; (0/−1) at 3.73 eV; (−1/−2) at 5.38 eV; (−2/−3) at 6.33 eV; (−3/−4) at 6.44 eV.", "At a charge of +1, with one unpaired electron and 87% of the atoms' spin on one Cr, it has 1 O at 1.69 Å and 3 N at 1.75 Å, where Si had 1 O at 1.62 Å and 3 N at 1.72 Å. At a charge of 0, with two unpaired electrons and 90% of the atoms' spin on one Cr, it has 1 O at 1.72 Å and 3 N at 1.82 Å, where Si had 1 O at 1.62 Å and 3 N at 1.72 Å. At a charge of −1, with three unpaired electrons and 89% of the atoms' spin on one Cr, it has 1 O at 1.83 Å and 3 N at 1.91 Å, where Si had 1 O at 1.62 Å and 3 N at 1.72 Å. At a charge of −2, with four unpaired electrons and 88% of the atoms' spin on one Cr, it has 1 O at 1.90 Å and 3 N at 1.96 to 2.08 Å, where Si had 1 O at 1.62 Å and 3 N at 1.72 Å, and lies 0.3 Å off the site. At a charge of −4, with four unpaired electrons and 88% of the atoms' spin on one Cr, it has 1 O at 2.02 Å, 3 N at 2.06 to 2.15 Å and 1 Si at 2.36 Å, where Si had 1 O at 1.62 Å and 3 N at 1.72 Å, and lies 0.6 Å off the site, and one O atom has moved 1.8 Å off its site.", "The defect's own relaxation in HSE06 gained 0.04 eV at +2, 0.02 eV at +1, 0.01 eV at 0, 0.01 eV at −1, 0.03 eV at −2, 0.04 eV at −3 and 0.02 eV at −4.", "At a charge of 0 the defect can capture an electron from the conduction-band bottom, which frees 3.30 eV. The atoms then move, by 2.6 amu^½ Å in mass-weighted distance, and give 1.21 eV to phonons, so the emission peaks at 2.10 eV. Of that relaxation, 0.30 eV is the correction for the cell's size, mostly for the ions' polarisation beyond it. The motion and its forces are only those within the cell. By the forces that set off that motion, the phonons' mean energy is 106 meV, and so the Huang–Rhys factor is 11. That makes the band 0.84 eV wide at half its height in the cold, and 0.86 eV at 300 K. The two states' parabolas cross 0.91 eV up, which is the classical barrier to capture without light. Any error in HSE06's gap passes into these energies. Stiff modes rule the phonons' mean energy, so the Huang–Rhys factor is a lower bound. This isn't the light of a transition within Cr's own d or f shells, which wasn't calculated. This hybrid's light, as it's calculated here, wasn't checked against measurement.", "Where Cr has a partly filled d or f shell, its levels are less sure, since its starting structures and spins come from semilocal functionals, and a hybrid too can misplace such a shell. That near the conduction-band bottom, and at so high a charge, (−2/−4) may not lie in the gap at all, given the error of the correction for the cell's size. The search stops at a charge of −4, though the defect may have room for more electrons. So a level may be missing where the Fermi level is high.", "In the study in r²SCAN, the last electron at a charge of −4 is bound hardly more deeply, if at all, than one that traps itself in the perfect crystal, which gains perhaps 0.17 eV with its self-interaction avoided. So it may belong or pass to the host, and that charge may not be stable. HSE06 often makes so wide a gap too narrow, by a few tenths of an eV or, in the widest, by over 2 eV, so levels may lie further from one edge or both than is given, and one just inside the true gap may be missed."], "on DD-RSH-CAM": ["Our DFT code then relaxed the perfect cell and eight of the defect's structures in DD-RSH-CAM, on the same lattice. The perfect cell's atoms moved by up to 0.09 Å, which gained 0.27 eV, and the defect's structures were given the same moves beforehand. The valence-band top and the gap of 8.13 eV are DD-RSH-CAM's by our DFT code for the crystal's own cell, whose atoms were relaxed likewise, but on a k-mesh and with its symmetry kept. That narrowed the gap by 0.09 eV. DD-RSH-CAM's share of exact exchange falls from 100% at short range to 31% at long range, which is the inverse of the crystal's electronic permittivity, and is half way between at 0.3 Å.", "At each structure's end our DFT code searched for a lower electronic state, with the net spin free. The atoms were held in that search, so it can miss a state that is lower only once they have moved. At a charge of +2 the state that counts is that search's, with opposed moments and no net spin, and lies 1.21 eV below the state with no net spin from which the search began, which is part of its gain on relaxing.", "With r²SCAN, VASP also relaxed the states that are stable or nearly so in a larger supercell, of 160 atoms whose images lie 13.2 Å apart, and corrected them likewise. That changed their energies by −0.06 eV at +2, −0.03 eV at +1, −0.02 eV at 0, −0.04 eV at −1, −0.12 eV at −2, −0.01 eV at −3 and −0.08 eV at −4. DD-RSH-CAM wasn't run in that cell, and its energies at those charges are given the same changes. A still larger cell might move a level by up to as much again, either way. Any other charge takes the change of the nearest one that was repeated.", "As the Fermi level rises through the gap, the defect's charge goes from +2 to +1, then 0, then −1, then −2, then −4. (+2/+1) lies 0.19 eV above the valence-band top and 7.93 eV below the conduction-band bottom. (+1/0) lies 1.04 eV above the valence-band top and 7.09 eV below the conduction-band bottom. (0/−1) lies 3.50 eV above the valence-band top and 4.63 eV below the conduction-band bottom. (−1/−2) lies 5.94 eV above the valence-band top and 2.18 eV below the conduction-band bottom. (−2/−4) lies 7.66 eV above the valence-band top and 0.47 eV below the conduction-band bottom. It takes more than one electron at once (negative U), and there the charge −3 lies 0.40 eV higher.", "Counting from the valence-band top, the study from r²SCAN's energies, in HSE06's gap of 6.6 eV, has (+2/+1) at 0.07 eV; (+1/0) at 1.32 eV; (0/−1) at 3.73 eV; (−1/−2) at 5.38 eV; (−2/−3) at 6.33 eV; (−3/−4) at 6.44 eV. That puts (+2/+1) 6.55 eV, (+1/0) 5.30 eV, (0/−1) 2.89 eV, (−1/−2) 1.23 eV, (−2/−3) 0.28 eV and (−3/−4) 0.17 eV below HSE06's conduction-band bottom.", "At a charge of +2, it has 1 O at 1.69 Å and 3 N at 1.80 to 1.86 Å, where Si had 1 O at 1.61 Å and 3 N at 1.72 Å. At a charge of +1, with one unpaired electron and 66% of the atoms' spin on one Cr, it has 1 O at 1.70 Å and 3 N at 1.77 to 1.87 Å, where Si had 1 O at 1.61 Å and 3 N at 1.72 Å. At a charge of 0, with two unpaired electrons and 94% of the atoms' spin on one Cr, it has 1 O at 1.71 Å and 3 N at 1.82 Å, where Si had 1 O at 1.61 Å and 3 N at 1.72 Å. At a charge of −1, with three unpaired electrons and 91% of the atoms' spin on one Cr, it has 1 O at 1.83 Å and 3 N at 1.91 Å, where Si had 1 O at 1.61 Å and 3 N at 1.72 Å. At a charge of −2, with four unpaired electrons and 90% of the atoms' spin on one Cr, it has 1 O at 1.90 Å and 3 N at 1.98 to 2.07 Å, where Si had 1 O at 1.61 Å and 3 N at 1.72 Å, and lies 0.3 Å off the site.", "The defect's own relaxation in DD-RSH-CAM gained 1.35 eV at +2, 0.28 eV at +1, 0.02 eV at 0, 0.03 eV at −1, 0.11 eV at −2, 0.27 eV at −3 and 0.22 eV at −4.", "At a charge of 0 the defect can capture an electron from the conduction-band bottom, which frees 4.63 eV. The atoms then move, by 2.5 amu^½ Å in mass-weighted distance, and give 1.36 eV to phonons, so the emission peaks at 3.27 eV. Of that relaxation, 0.31 eV is the correction for the cell's size, mostly for the ions' polarisation beyond it. The motion and its forces are only those within the cell. By the forces that set off that motion, the phonons' mean energy is 112 meV, and so the Huang–Rhys factor is 12. That makes the band 0.92 eV wide at half its height in the cold, and 0.93 eV at 300 K. The two states' parabolas cross 2.0 eV up, which is the classical barrier to capture without light. Any error in DD-RSH-CAM's gap passes into these energies. Stiff modes rule the phonons' mean energy, so the Huang–Rhys factor is a lower bound. This isn't the light of a transition within Cr's own d or f shells, which wasn't calculated. This hybrid's light, as it's calculated here, wasn't checked against measurement.", "Where Cr has a partly filled d or f shell, its levels are less sure, since its starting structures and spins come from semilocal functionals, and a hybrid too can misplace such a shell. That near the valence-band top, and at so high a charge, (+2/+1) may not lie in the gap at all, given the error of the correction for the cell's size. The search stops at a charge of −4, though the defect may have room for more electrons. So a level may be missing where the Fermi level is high.", "In the study in r²SCAN, the last hole at a charge of +2 is bound hardly more deeply, if at all, than one that traps itself in the perfect crystal, which gains 0.26 eV with its self-interaction avoided. So it may belong or pass to the host, and that charge may not be stable. In the study in r²SCAN, the last electron at a charge of −4 is bound hardly more deeply, if at all, than one that traps itself in the perfect crystal, which gains perhaps 0.17 eV with its self-interaction avoided. So it may belong or pass to the host, and that charge may not be stable. In our tests on oxides of Zn, Cd or main-group metals, DD-RSH-CAM's gap was usually wider than the measured one, in nine of them by 0.7 eV on average. So this gap may be too wide, and levels may lie nearer one edge or both than is given.", "The search can miss holes that are trapped on separate anions, and the hybrid was given a further start for them only where its notes say so, on one choice of atoms. So a state with several holes may lie lower than any here, by some tenths of an eV or more, which would move or add levels on the valence band's side."]}, "run_times": ["HSE06 single point, with a search for lower states, in our DFT code, 2 runs (80 atoms): 199 to 1,361 s each on 8 vCPUs (AMD EPYC, Intel Xeon).", "HSE06 relaxation, with a search for lower states, in our DFT code, 10 runs (80 atoms): 94 to 1,389 s each on 8 vCPUs (AMD EPYC, Intel Xeon).", "HSE06 band edges of the host in our DFT code (10 atoms): 11 s on 16 vCPUs (AMD EPYC).", "HSE06 relaxation of the host's own cell in our DFT code (10 atoms): 100 s on 8 vCPUs (Intel Xeon).", "HSE06 band edges of the host in our DFT code (10 atoms): 27 s on 8 vCPUs (Intel Xeon).", "DD-RSH-CAM single point, with a search for lower states, in our DFT code, 2 runs (80 atoms): 254 to 1,230 s each on 8 vCPUs (AMD EPYC).", "DD-RSH-CAM relaxation, with a search for lower states, in our DFT code, 9 runs (80 atoms): 207 to 1,869 s each on 8 vCPUs (AMD EPYC).", "DD-RSH-CAM band edges of the host in our DFT code (10 atoms): 16 s on 16 vCPUs (AMD EPYC).", "DD-RSH-CAM relaxation of the host's own cell in our DFT code (10 atoms): 52 s on 8 vCPUs (AMD EPYC).", "DD-RSH-CAM band edges of the host in our DFT code (10 atoms): 79 s on 8 vCPUs (Intel Xeon).", "HSE06 single point of a reference in our DFT code, 2 runs (2 atoms): 11 to 29 s each on 8 vCPUs (AMD EPYC).", "r²SCAN single point, with a search for lower states, in our DFT code, 8 runs (80 atoms): 37 to 129 s each on 8 vCPUs (AMD EPYC, Intel Xeon).", "r²SCAN single point of a reference in our DFT code, 2 runs (2 atoms): 3 to 8 s each on 8 vCPUs (AMD EPYC).", "G₀W₀ of the host in our DFT code (10 atoms): 10 s on 16 vCPUs (AMD EPYC).", "G₀W₀ of a doped supercell in our DFT code (80 atoms): 140 s on 16 vCPUs (Intel Xeon)."]}